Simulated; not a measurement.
{"formula": "Ca2RhPd3Sb4", "space_group": "P-4m2", "property": "Bader charges", "method": {"name": "r²SCAN, with Bader's analysis of the density", "program": "our DFT code", "known_error": "In our tests on over 100 crystals, our DFT code's and VASP's mean charges of an element differed by 0.01 e in the median, and by about 0.3 e at most, in perchlorates, where our DFT code's match a calculation with all the electrons."}, "notes": ["Sites are numbered by element in the order of the structure's list, and are given only where an element's atoms differ by 0.05 e or more.", "A Bader charge is not an oxidation state: in a salt it's usually smaller, and in an alloy it also counts how the atoms share the space.", "Our own script averages the atoms' charges, and gives any maximum of the density on a bond between two like atoms of a non-metal or metalloid to those atoms.", "Electrons between the atoms, as in an electride, count as an atom's unless the density has a maximum there.", "The values leave out spin–orbit coupling."], "values": {"mean_charges_e": {"Ca": 1.47, "Rh": -0.69, "Pd": -0.73, "Sb": -0.02}, "charges_of_unlike_sites_e": {"Pd1": -0.6, "Pd2": -0.79, "Sb1": 0.03, "Sb2": 0.02, "Sb3": -0.06}, "mean_basin_volumes_Å3": {"Ca": 15.2, "Rh": 22.3, "Pd": 22.8, "Sb": 25.7}}, "structure": {"cell": {"a": 4.549, "c": 10.81}, "sites": [["Ca", "2g", 0, 0.5, 0.2372], ["Rh", "1a", 0, 0, 0], ["Pd", "1b", 0.5, 0.5, 0], ["Pd", "2g", 0, 0.5, 0.6359], ["Sb", "1c", 0.5, 0.5, 0.5], ["Sb", "1d", 0, 0, 0.5], ["Sb", "2g", 0, 0.5, 0.8753]], "relaxed_in": "r²SCAN", "starting_structure": "a calculated one from the Alexandria database"}, "ground_state": {"method": "r²SCAN", "program": "our DFT code", "energy_above_hull_meV_per_atom": 79, "magnetic_order": "none"}, "run_times": {"this_property": ["Our DFT code, r²SCAN single point with Bader charges (10 atoms, 384 k-points): 46 s on 4 vCPUs (AMD EPYC)."]}}